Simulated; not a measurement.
{"material": "amorphous SiO₂/largely crystalline HfO₂ with an oxide layer of 50% Be and 50% V", "family": "dipole layers between amorphous silica and largely crystalline hafnia", "design": {"dopant": "V", "codopant": "Be", "share": 50}, "added_cations_1e14_per_cm2": {"Be": 3.63, "V": 3.63}, "method": "Learned potentials made this structure. NEP89 quenched the two films, and PET-MAD relaxed them, and then, with every mass set to 25 u, melted the middle of the stack at 5000 K, held it at 3200 K for 4.5 ps, cooled it to 1400 K in 9 ps and then to 100 K, and relaxed it. r²SCAN at 500 eV (PAW, Γ point, dipole correction) then relaxed it for up to 12 steps, towards 0.12 eV/Å. Atoms tagged 0 stayed where the potentials put them, and those tagged 2 moved as one body. The undoped stacks' and crystalline oxides' values were calculated beforehand in the DFT code, with the same PAW files. A threshold shift is the vacuum step of a blank, which is the same stack with a layer of HfO₂, less this stack's.", "check_against_measurements": "This method missed its check: for six elements, differences between mean shifts were 0.32 V off, where 0.25 was allowed and predicting no change gives 0.44. That supports a large change's direction, and not its size. The other quantities are unchecked. No measured shift was compared for Be. No measured shift was compared for V.", "limits": "There is no silicon channel, gate metal or fixed charge, and the layer was put at the interface by hand. The potentials have no explicit long-range electrostatics. PET-MAD's energies favour large dipoles more than r²SCAN's do, so it probably exaggerates differences between layers. The slab's free faces can set its gap. The melt's height is fixed by an assumed volume for each oxide, which the added thickness mostly repeats.", "note": "This is one small glass. Its step scatters from glass to glass by 0.6 to 1.2 V, depending on the layer, so only the mean of many is a prediction. A state's shares are as the DFT code divides it among the atoms, and another division would give other shares.", "zero_of_the_shifts": "The blank only adds HfO₂ to HfO₂, which should shift nothing, yet its vacuum step lies 0.26 ± 0.05 V from that of the stack with no layer, for an unknown cause. So the zero of these shifts is unsure by about that much, and those from the blank were mostly more negative than the measured ones.", "threshold_shift_of_all_cells_V": {"mean": 0.004, "standard_error": 0.084, "cells": 123, "mean_from_the_stack_with_no_layer": 0.261}, "r2SCAN": {"vacuum_step_hafnia_less_silica_eV": -3.782, "slab_gap_eV": 0.297, "highest_filled_state_shares": {"O": 0.94, "Si": 0.04, "Hf": 0.0, "V": 0.0, "Be": 0.02}, "lowest_empty_state_shares": {"O": 0.24, "Si": 0.01, "Hf": 0.03, "V": 0.72, "Be": 0.01}, "threshold_shift_V": 2.68, "largest_force_left_eV_per_angstrom": 0.106, "dopants": {"Be": {"effective_coordination_number": 2.94, "oxygen_bond_angstrom": 1.54, "share_of_its_oxygens_on_Si": 0.55, "share_of_its_oxygens_on_Hf": 0.27}, "V": {"effective_coordination_number": 3.87, "oxygen_bond_angstrom": 1.712, "share_of_its_oxygens_on_Si": 0.2, "share_of_its_oxygens_on_Hf": 0.6}}, "Si_O_Si_bridges": 43, "oxygens_on_one_Si": 10, "O_O_bonds": 0}, "structure_from_the_learned_potentials": {"cell_angstrom": [10.5, 10.5, 29.0], "elements": "O Si O Si O O Si Si O Si O Si O O O O Si O O O O Si Si O O O Si O O O O O Si O O O O Si O O O O Si O O Si Si Si O O O Si O O Si O O O O O O Si Si O O O O O Si Si Si Si O O O O O Hf O Hf O Hf O O O O Hf O O O Hf O O O Hf Hf O O O O O Hf O O O Hf O O O O O Hf Hf Hf Hf Hf Hf O O Hf O O O O Hf Hf O Hf O O Hf O Hf O O O O Hf Hf Hf O O O O V O O O V O V Be O O V O Be Be O O Be O O O O O", "tags": "1100011110000011101010000110011010101000100101000000110010011111111111001212111211112212122112111112212212221221121221222122121222221111221212111111111111111111111111", "positions_angstrom": [[8.839, 0.647, 16.498], [7.171, 2.091, 11.361], [5.775, 4.204, 5.731], [0.482, 7.724, 6.375], [7.397, 4.171, 7.741], [2.53, 3.54, 10.159], [5.563, 10.362, 11.115], [1.06, 8.889, 12.227], [7.716, 3.348, 12.244], [7.151, 4.893, 6.294], [1.87, 5.605, 8.61], [2.647, 4.184, 8.62], [4.549, 8.046, 6.632], [10.038, 4.964, 7.606], [7.077, 2.622, 9.835], [6.325, 6.251, 11.184], [5.185, 6.467, 10.133], [0.224, 9.252, 5.83], [7.906, 7.889, 10.061], [6.677, 8.81, 7.745], [5.747, 1.389, 11.696], [1.114, 0.074, 6.283], [10.056, 5.0, 5.975], [2.691, 8.866, 8.536], [0.391, 0.531, 7.651], [4.181, 5.236, 10.411], [3.046, 4.579, 11.318], [0.072, 7.45, 7.95], [1.223, 1.496, 5.502], [10.242, 5.924, 10.151], [10.199, 2.375, 12.292], [8.544, 4.627, 5.47], [3.234, 8.959, 10.05], [0.797, 4.043, 5.494], [3.605, 4.155, 12.825], [3.434, 2.932, 5.786], [6.591, 10.169, 9.878], [5.918, 7.465, 7.264], [4.088, 4.281, 7.885], [10.306, 6.548, 5.492], [6.849, 8.248, 14.549], [8.363, 1.619, 7.836], [0.286, 5.98, 8.631], [1.839, 5.587, 11.697], [2.669, 10.062, 6.336], [8.013, 7.168, 14.17], [9.507, 0.617, 8.458], [7.537, 9.067, 9.091], [5.611, 6.534, 8.556], [2.092, 7.518, 6.323], [8.942, 9.605, 8.563], [4.738, 3.371, 6.688], [8.222, 0.873, 11.703], [10.05, 1.092, 9.939], [7.131, 2.637, 8.226], [1.788, 3.089, 7.748], [9.929, 4.939, 12.602], [5.706, 2.26, 7.459], [6.842, 6.506, 6.326], [9.484, 7.312, 15.024], [4.036, 10.289, 10.536], [9.831, 0.965, 11.536], [5.445, 8.612, 13.735], [8.257, 7.122, 12.643], [8.939, 4.278, 17.108], [4.241, 7.768, 10.386], [5.845, 9.266, 12.283], [1.84, 8.906, 10.839], [9.194, 3.524, 12.909], [0.268, 5.988, 11.691], [1.808, 2.898, 6.11], [3.081, 8.616, 6.97], [0.481, 2.761, 17.589], [1.864, 9.1, 23.526], [5.528, 2.946, 19.228], [5.364, 9.098, 23.522], [0.209, 10.437, 18.128], [0.009, 7.005, 19.397], [8.832, 8.085, 19.771], [3.615, 2.701, 23.088], [0.358, 1.571, 14.758], [3.553, 7.038, 19.379], [3.463, 3.157, 17.838], [1.715, 5.574, 19.85], [3.617, 4.17, 21.697], [7.116, 4.169, 21.706], [3.641, 1.79, 19.422], [1.873, 6.657, 23.47], [1.407, 8.365, 16.276], [0.114, 4.173, 21.709], [7.113, 2.696, 23.092], [2.001, 0.368, 19.782], [5.359, 0.408, 19.97], [8.863, 6.656, 23.477], [8.685, 9.822, 18.015], [0.212, 1.562, 19.363], [2.345, 6.13, 14.497], [0.104, 10.207, 12.254], [9.739, 7.993, 17.544], [1.868, 3.849, 23.518], [7.118, 1.444, 21.506], [5.394, 9.593, 18.375], [3.622, 6.699, 21.511], [0.106, 1.447, 21.511], [8.842, 2.829, 19.268], [5.367, 5.288, 21.994], [0.112, 9.419, 21.712], [7.117, 6.697, 21.515], [2.741, 0.949, 13.635], [3.613, 9.418, 21.705], [8.862, 3.848, 23.526], [7.116, 1.748, 19.495], [1.828, 4.279, 18.22], [3.615, 7.95, 23.098], [9.621, 2.334, 16.083], [0.114, 7.952, 23.105], [8.864, 5.289, 22.001], [1.694, 8.122, 19.261], [5.365, 1.405, 23.458], [7.114, 7.949, 23.102], [3.613, 1.444, 21.506], [8.837, 0.367, 19.816], [7.116, 9.416, 21.707], [5.366, 6.654, 23.471], [7.104, 7.029, 19.371], [0.112, 2.701, 23.096], [2.32, 3.413, 15.25], [5.365, 0.032, 21.988], [0.116, 6.699, 21.52], [8.862, 9.1, 23.53], [1.862, 0.036, 21.994], [5.362, 3.847, 23.518], [5.044, 4.458, 17.874], [8.895, 5.496, 19.627], [5.325, 5.584, 19.697], [6.803, 5.764, 17.587], [1.862, 1.409, 23.462], [8.862, 0.036, 21.995], [2.147, 9.725, 17.878], [1.867, 5.289, 21.996], [4.489, 7.313, 13.579], [8.86, 1.406, 23.469], [6.463, 3.498, 16.493], [3.406, 5.667, 17.92], [3.279, 4.704, 14.501], [3.784, 8.416, 17.864], [7.068, 8.473, 17.892], [0.594, 5.906, 17.441], [0.172, 7.268, 16.321], [4.556, 9.7, 14.537], [7.486, 4.801, 16.295], [7.533, 7.12, 11.295], [2.22, 8.813, 13.441], [0.279, 7.484, 12.325], [2.027, 1.622, 14.972], [4.502, 4.839, 15.614], [3.215, 9.98, 13.924], [3.013, 7.42, 13.806], [2.23, 0.51, 16.195], [6.904, 0.489, 18.008], [8.921, 4.244, 18.717], [1.812, 2.892, 19.73], [7.463, 5.741, 14.862], [8.952, 3.395, 14.535], [3.84, 0.422, 17.999], [5.384, 8.121, 19.791]]}, "structure_after_r2SCAN": {"cell_angstrom": [10.5, 10.5, 29.0], "elements": "O Si O Si O O Si Si O Si O Si O O O O Si O O O O Si Si O O O Si O O O O O Si O O O O Si O O O O Si O O Si Si Si O O O Si O O Si O O O O O O Si Si O O O O O Si Si Si Si O O O O O Hf O Hf O Hf O O O O Hf O O O Hf O O O Hf Hf O O O O O Hf O O O Hf O O O O O Hf Hf Hf Hf Hf Hf O O Hf O O O O Hf Hf O Hf O O Hf O Hf O O O O Hf Hf Hf O O O O V O O O V O V Be O O V O Be Be O O Be O O O O O", "tags": "1100011110000011101010000110011010101000100101000000110010011111111111001212111211112212122112111112212212221221121221222122121222221111221212111111111111111111111111", "positions_angstrom": [[8.608, 0.713, 16.278], [7.112, 2.151, 11.346], [5.775, 4.204, 5.731], [0.482, 7.724, 6.375], [7.397, 4.171, 7.741], [2.503, 3.553, 10.17], [5.528, 10.425, 11.088], [1.009, 9.008, 12.192], [7.607, 3.474, 12.155], [7.151, 4.893, 6.294], [1.87, 5.605, 8.61], [2.647, 4.184, 8.62], [4.549, 8.046, 6.632], [10.038, 4.964, 7.606], [7.043, 2.62, 9.82], [6.258, 6.247, 11.191], [5.147, 6.513, 10.116], [0.224, 9.252, 5.83], [7.874, 7.834, 9.991], [6.677, 8.81, 7.745], [5.701, 1.445, 11.691], [1.114, 0.074, 6.283], [10.056, 5.0, 5.975], [2.691, 8.866, 8.536], [0.391, 0.531, 7.651], [4.074, 5.338, 10.393], [2.962, 4.646, 11.283], [0.072, 7.45, 7.95], [1.223, 1.496, 5.502], [10.199, 5.959, 10.136], [10.114, 2.549, 12.204], [8.544, 4.627, 5.47], [3.237, 9.025, 10.027], [0.797, 4.043, 5.494], [3.52, 4.222, 12.808], [3.434, 2.932, 5.786], [6.623, 10.17, 9.926], [5.918, 7.465, 7.264], [4.088, 4.281, 7.885], [10.306, 6.548, 5.492], [6.72, 8.373, 14.549], [8.363, 1.619, 7.836], [0.286, 5.98, 8.631], [1.75, 5.624, 11.706], [2.669, 10.062, 6.336], [7.809, 7.27, 14.064], [9.507, 0.617, 8.458], [7.537, 9.067, 9.091], [5.611, 6.534, 8.556], [2.092, 7.518, 6.323], [8.942, 9.605, 8.563], [4.738, 3.371, 6.688], [8.184, 0.974, 11.764], [10.006, 1.138, 9.936], [7.131, 2.637, 8.226], [1.788, 3.089, 7.748], [9.808, 5.099, 12.593], [5.706, 2.26, 7.459], [6.842, 6.506, 6.326], [9.282, 7.361, 14.898], [4.027, 10.379, 10.456], [9.783, 1.082, 11.521], [5.307, 8.755, 13.755], [8.15, 7.302, 12.564], [8.731, 4.381, 16.923], [4.267, 7.859, 10.388], [5.716, 9.375, 12.31], [1.861, 8.998, 10.855], [9.076, 3.674, 12.807], [0.201, 6.092, 11.662], [1.808, 2.898, 6.11], [3.081, 8.616, 6.97], [0.238, 2.826, 17.396], [1.592, 9.208, 23.296], [5.284, 3.022, 19.024], [5.092, 9.205, 23.292], [-0.051, 10.498, 17.947], [-0.246, 7.084, 19.18], [8.569, 8.15, 19.575], [3.343, 2.808, 22.858], [0.156, 1.703, 14.577], [3.293, 7.122, 19.145], [3.234, 3.232, 17.64], [1.458, 5.653, 19.639], [3.345, 4.278, 21.468], [6.845, 4.276, 21.476], [3.4, 1.873, 19.194], [1.601, 6.764, 23.241], [1.164, 8.47, 16.087], [-0.158, 4.28, 21.48], [6.842, 2.803, 22.863], [1.741, 0.457, 19.57], [5.112, 0.477, 19.735], [8.592, 6.764, 23.248], [8.43, 9.897, 17.77], [-0.052, 1.643, 19.141], [2.194, 6.256, 14.426], [0.075, 10.338, 12.243], [9.504, 8.059, 17.364], [1.596, 3.956, 23.288], [6.847, 1.551, 21.277], [5.137, 9.657, 18.108], [3.351, 6.806, 21.282], [-0.165, 1.554, 21.282], [8.57, 2.903, 19.031], [5.095, 5.395, 21.764], [-0.16, 9.526, 21.483], [6.846, 6.804, 21.286], [2.625, 1.098, 13.55], [3.341, 9.526, 21.476], [8.591, 3.955, 23.296], [6.854, 1.808, 19.251], [1.597, 4.341, 18.008], [3.344, 8.057, 22.869], [9.387, 2.413, 15.903], [-0.158, 8.059, 22.876], [8.593, 5.396, 21.772], [1.44, 8.201, 19.07], [5.094, 1.512, 23.228], [6.843, 8.056, 22.872], [3.342, 1.551, 21.277], [8.558, 0.443, 19.591], [6.845, 9.523, 21.478], [5.094, 6.762, 23.242], [6.852, 7.108, 19.138], [-0.159, 2.808, 22.866], [2.09, 3.559, 15.168], [5.094, 0.14, 21.759], [-0.155, 6.806, 21.291], [8.591, 9.207, 23.3], [1.591, 0.143, 21.765], [5.09, 3.954, 23.289], [4.824, 4.536, 17.654], [8.641, 5.562, 19.436], [5.076, 5.677, 19.493], [6.597, 5.806, 17.384], [1.591, 1.516, 23.233], [8.591, 0.143, 21.766], [1.885, 9.806, 17.676], [1.596, 5.396, 21.766], [4.361, 7.451, 13.635], [8.589, 1.513, 23.239], [6.271, 3.523, 16.309], [3.17, 5.734, 17.723], [3.1, 4.816, 14.416], [3.511, 8.489, 17.632], [6.826, 8.534, 17.668], [0.382, 5.978, 17.26], [-0.034, 7.333, 16.152], [4.43, 9.847, 14.58], [7.277, 4.835, 16.067], [7.451, 7.13, 11.226], [2.125, 8.955, 13.447], [0.231, 7.597, 12.277], [1.82, 1.768, 14.833], [4.348, 4.927, 15.514], [3.103, 10.13, 13.919], [2.883, 7.563, 13.8], [1.971, 0.63, 16.043], [6.645, 0.558, 17.762], [8.652, 4.329, 18.508], [1.56, 2.97, 19.523], [7.203, 5.829, 14.672], [8.758, 3.557, 14.426], [3.584, 0.496, 17.794], [5.123, 8.21, 19.543]]}, "run_times": ["melt and quench of 2 cells with the learned potential PET-MAD, 64 runs (166 atoms): 1,975 to 5,824 s each on 4 vCPUs (AMD EPYC, Intel Xeon).", "r²SCAN relaxation, 127 runs (166 atoms): 112 to 1,187 s each on 16 vCPUs (AMD EPYC, Intel Xeon).", "HSE06 single point, 4 runs (166 atoms): 580 to 856 s each on 16 vCPUs (AMD EPYC, Intel Xeon)."]}